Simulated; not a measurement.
{"formula": "ZnCo4S8", "space_group": "F-43m", "property": "relaxed structure and formation energy", "method": {"name": "r²SCAN", "program": "dft", "known_error": "On compounds other than oxides and halides in our tests, it missed measured formation enthalpies by 0.06 eV per atom and volumes by 1.6% on average. Its competing phases and elements may have used any of our builds. Put on one zero, their energies agreed within 0.13 meV per atom in nine of ten, but about one magnetic run in fifty ended in another state."}, "notes": ["A learned potential took the relaxation's first steps, and DFT finished it. No distortion of lower symmetry was looked for, except any that an order of spins or orbitals brings, so the crystal may be unstable against one.", "The hull is built from a list of measured and predicted phases of these elements, in the same method. Most of those were relaxed by a learned potential and then loosely by DFT, which in a few left the potential's cell as it was.", "In our tests the cohesive energies of 22 transition metals missed by 0.4 eV per atom on average, and a compound carries its elements' errors in proportion.", "The states at the Fermi level are averaged over about 0.1 eV.", "A label such as S1 counts that element's sites, in the structure's order."], "structure": {"cell": {"a": 9.476}, "sites": [["Zn", "4a", 0, 0, 0], ["Co", "16e", 0.3776, 0.3776, 0.3776], ["S", "16e", 0.1389, 0.1389, 0.1389], ["S", "16e", 0.6122, 0.6122, 0.6122]], "relaxed_in": "r²SCAN", "before_relaxation": {"source": "a calculated one from the Alexandria database", "space_group": "F-43m", "cell": {"a": 9.554}, "sites": [["Zn", "4a", 0, 0, 0], ["Co", "16e", 0.3778, 0.3778, 0.3778], ["S", "16e", 0.1398, 0.1398, 0.1398], ["S", "16e", 0.6103, 0.6103, 0.6103]]}}, "values": {"formation_energy_eV_per_atom": -0.481, "energy_above_hull_meV_per_atom": 81, "cohesive_energy_eV_per_atom": 3.87, "band_gap_eV": 0.0, "states_at_fermi_level_per_eV_per_atom": 0.89, "unenhanced_sommerfeld_coefficient_mJ_per_K2_per_mol_of_atoms": 2.11, "density_g_per_cm3": 4.35, "volume_Å3_per_atom": 16.36, "magnetic_order": "none", "dimensions_of_bonding": 3, "is_polar": false, "nearest_neighbours_Å": {"Co–S": 2.23, "Zn–S": 2.28}, "neighbours": {"Zn": "4 S at 2.28 Å [ZnS₄ tetrahedron]", "Co": "6 S (3 at 2.23 and 3 at 2.27 Å) [CoS₆ octahedron, angles 82 to 97°]", "S1": "3 Co at 2.27 Å and 1 Zn at 2.28 Å", "S2": "3 Co at 2.23 Å"}, "shortest_distances_of_other_pairs_Å": {"Co–Co": 3.28, "Zn–Co": 3.94}, "lowest_mixture_of_other_formulas": [{"formula": "CoS2", "space_group": "Pa-3", "share_of_atoms": 0.577, "formation_energy_eV_per_atom": -0.46, "structure_is_from": "the Materials Project"}, {"formula": "Co3S4", "space_group": "Fd-3m", "share_of_atoms": 0.269, "formation_energy_eV_per_atom": -0.541, "structure_is_from": "the Materials Project"}, {"formula": "ZnS", "space_group": "F-43m", "share_of_atoms": 0.154, "formation_energy_eV_per_atom": -0.982, "structure_is_from": "the Materials Project"}], "energy_above_that_mixture_meV_per_atom": 81}, "notes_on_the_results": {"notes": ["Through its 4 S, Zn shares corners with 12 Co. Through its 6 S, Co shares edges with 6 Co, and corners with 3 Zn.", "The formation energy is relative to hcp Zn, ferromagnetic fcc Co (lower in r²SCAN than its usual form) and orthorhombic S₈.", "Another structure of this formula, one from the Materials Project in space group R-3m, lies 87 meV per atom above the crystal.", "No lower state came from starting with parallel or opposed spins. The first, coarse run had moments, which died in the relaxation."]}, "run_times": {"relaxation_and_ground_state": ["The learned potential PET-OMat, first guess at the structure, which DFT may not use (13 atoms): 11 s on 4 vCPUs (Intel Xeon).", "r²SCAN single point, 7 runs (13 atoms): from 8 s (6×6×6 k-mesh, light settings) to 26 s (6×6×6 k-mesh, spin-polarised, light settings) on 4 vCPUs (Intel Xeon), summing to 1.9 min.", "r²SCAN single point, 8 runs (spin-polarised, light settings): from 12 s to 25 s (both of those: 13 atoms, 6×6×6 k-mesh) on 16 vCPUs (AMD EPYC), summing to 2.5 min.", "r²SCAN relaxation, 2 runs (13 atoms, 6×6×6 k-mesh, spin-polarised, 5 steps): 11 s each on 16 vCPUs (AMD EPYC).", "r²SCAN single point with band energies (13 atoms, 6×6×6 k-mesh, bands at 45 k-points): 21 s on 4 vCPUs (Intel Xeon).", "Together these used 55 vCPU-minutes."]}}